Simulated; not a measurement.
{"formula": "Li2CuNpS4", "space_group": "P2/m", "property": "magnetic ground state among collinear orders", "method": {"name": "r²SCAN", "program": "dft", "known_error": "On compounds of Ce, Yb and the actinides in our tests, it told rightly whether a magnet has a net moment or is an antiferromagnet in 29 of 41, and gave moments to 30 of 43 that have no magnetic order."}, "notes": ["The moments are spins alone, and a site's is that within a sphere whose radius is about 0.4 of its atom's shortest bond.", "A label such as S1 counts that element's sites, in the structure's order.", "The values with spin–orbit coupling rest on a further run, with no atom moved and the spins started along c. All the others leave it out. A small change in an actinide's spin doesn't show that the coupling matters little.", "A partly filled 5f shell has several states in r²SCAN, and a calculation can end in one that is up to 0.1 eV per atom above the lowest, with another gap and another ranking of the magnetic orders.", "The moments on neptunium are the spins alone, without the orbital moment, which opposes the spin and is usually as large or larger. The real moments on neptunium, and their order, may be quite different, or they may vanish.", "r²SCAN puts the filled 5f levels of neptunium too high and the empty ones too low, which can close a gap.", "r²SCAN can give a metal moments that are too large, or that the real one lacks, and can choose the wrong order."], "caution": "Some of these results are doubtful; see the notes after them.", "values": {"magnetic_order": "antiferromagnetic", "kind_of_order_is_decided_in_this_method": true, "net_moment_μB_per_formula_unit": 0.0, "site_moments_μB": {"Cu": [0.35, -0.35], "Np": [2.82, -2.82], "S1": [0.15, -0.15], "S2": [0.11, -0.11]}, "with_spin_orbit": {"sizes_of_spin_moments_μB": {"Cu": 0.35, "Np": 2.65, "S": 0.12}}, "without_it_on_the_same_k_points": {"sizes_of_spin_moments_μB": {"Cu": 0.35, "Np": 2.82, "S": 0.13}}, "list_of_orders": [{"order": "the ground state's order (spins opposed in all of the Cu–Np pairs at 3.61 Å, none of the Np–Np pairs at 3.89 Å, none at 6.08 Å, all of the Cu–Cu pairs at 6.47 Å and all of the Np–Np pairs at 6.47 Å)", "energy_meV_per_magnetic_atom": -114}, {"order": "spins opposed in none of the Np–Np pairs at 3.89 Å, all at 6.08 Å and none at 6.47 Å (no moment on Cu)", "energy_meV_per_magnetic_atom": -23}, {"order": "spins opposed in none of the Np–Np pairs at 3.89 Å, all at 6.08 Å and all at 6.47 Å (no moment on Cu)", "energy_meV_per_magnetic_atom": -18.7}, {"order": "parallel spins on Np with Cu opposed", "energy_meV_per_magnetic_atom": 0}]}, "structure": {"cell": {"a": 6.156, "b": 3.871, "c": 6.463, "beta": 107.12}, "sites": [["Li", "1a", 0, 0, 0], ["Li", "1e", 0.5, 0.5, 0], ["Cu", "1f", 0, 0.5, 0.5], ["Np", "1g", 0.5, 0, 0.5], ["S", "2m", 0.2446, 0, 0.7517], ["S", "2n", 0.2292, 0.5, 0.2639]], "relaxed_in": "r²SCAN", "starting_structure": "a calculated one from the Alexandria database"}, "ground_state": {"method": "r²SCAN", "program": "dft", "energy_above_hull_meV_per_atom": 90}, "notes_on_the_results": {"notes": ["By their coarse meshes of k-points, the list's energies can be several meV off.", "Spins are parallel out to 6.16 Å, and opposed in all of the Np–Np pairs at 6.46 Å and in none at 7.27 Å. The spins form alternating (001) layers, 6.2 Å apart.", "This is the lowest state found from nine collinear starts. The list's distances and energies, per Np, are from rougher runs with fewer k-points, on the structure relaxed from parallel spins. With the two compared states relaxed and with the full k-points, this state lies 4.4 meV per Np below the state that parallel spins led to. The list leaves out further states, from +39 up.", "The ground state's bands, in r²SCAN, touch or overlap only slightly, and that functional can close a real gap."]}}